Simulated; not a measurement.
{"formula": "BaRuO3", "space_group": "R-3m", "property": "relaxed structure and ground state", "method": {"name": "HSEsol", "program": "dft", "in_general": "The crystal is relaxed with density functional theory in a plane-wave PAW code, using HSEsol, a hybrid of PBEsol with a quarter of exact exchange at short range, with spin. DFT starts from a learned potential's guess (PET-MAD or PET-OMat) where that lies near the starting structure, and from the starting structure too where the guess goes far. A few collinear magnetic orders are tried wherever a moment survives, and the relaxation keeps the starting symmetry unless such an order lowers it. All this is at 0 K, for perfectly ordered crystals, without zero-point energy, spin–orbit coupling, a Hubbard U or long-range dispersion forces. Here r²SCAN relaxes each crystal first and searches its magnetic orders. HSEsol then relaxes it again on a coarser k-mesh, and its energy is corrected to the usual mesh by the change that r²SCAN shows between the two. In HSE06, where we tested it, that leaves an error of about 2 meV per atom in an insulator, and up to 20 in a metal. Where both functionals give a crystal no moments and a gap of over 0.15 eV, and r²SCAN shows that the coarser mesh displaces its structure, that is corrected in the same way.", "caveats": ["HSEsol keeps HSE06's screening length, which HSE06's authors chose partly by its agreement with 13 solids' measured band gaps, and this crystal may have been among them."]}, "values": {"volume_Å3_per_atom": 13.26, "density_g_per_cm3": 7.17, "formation_energy_eV_per_atom": -1.951, "band_gap_eV": 1.32, "least_direct_gap_eV": 1.49, "magnetic_order": "antiferromagnetic", "net_spin_moment_μB_per_formula_unit": 0.0, "largest_atomic_spin_moment_μB": 1.15}, "structure": {"cell": {"a": 5.687, "c": 21.311}, "sites": [["Ba", "3a", 0, 0, 0], ["Ba", "6c", 0, 0, 0.2186], ["Ru", "3b", 0, 0, 0.5], ["Ru", "6c", 0, 0, 0.3842], ["O", "9e", 0.5, 0, 0], ["O", "18h", 0.1564, 0.8436, 0.5606]], "relaxed_in": "HSEsol", "starting_structure": "a calculated one from the Materials Project", "before_relaxation": {"space_group": "R-3m", "cell": {"a": 5.795, "c": 21.589}, "sites": [["Ba", "3a", 0, 0, 0], ["Ba", "6c", 0, 0, 0.2179], ["Ru", "3b", 0, 0, 0.5], ["Ru", "6c", 0, 0, 0.3831], ["O", "9e", 0.5, 0, 0], ["O", "18h", 0.156, 0.844, 0.5585]]}}, "notes_on_the_results": {"notes": ["Relaxed BaRuO₃: space group R-3m, 15 atoms in the primitive cell, 13.26 Å³ per atom, 7.17 g/cm³", "Neighbours: Ba1 has 12 O (6 at 2.84 and 6 at 2.85 Å) [BaO₁₂ cuboctahedron]. Ba2 has 12 O (6 at 2.85, 3 at 2.95 and 3 at 2.96 Å) [BaO₁₂ anticuboctahedron]. Ru1 has 6 O at 2.01 Å and 2 Ru at 2.47 Å [RuO₆ octahedron, angles 83 to 97°]. Ru2 has 6 O (3 at 1.94 and 3 at 1.97 Å) and 1 Ru at 2.47 Å [RuO₆ octahedron]. O1 has 2 Ru at 1.97 Å (180° apart) and 4 Ba (2 at 2.84 and 2 at 2.95 Å). O2 has 2 Ru at 1.94 and 2.01 Å (77° apart) and 4 Ba (3 at 2.85 and 1 at 2.96 Å). The shortest Ba–Ru distance is 3.46 Å and Ba–Ba 3.96 Å.", "Formation energy: −1.951 eV per atom, from bcc Ba (space group Im-3m), hcp Ru (space group P6_3/mmc) and O₂ molecules.", "Magnetism: undecided, since HSEsol can't rank its best parallel and opposed orders. The results here are for the one that is antiferromagnetic, with no net moment. Spins are opposed in all of the Ru2–Ru2 pairs at 3.93 Å and in all at 4.94 Å. The spins form alternating (001) layers, 2.2 to 4.9 Å apart. The pairs that O bridges at over 140° are Ru–O–Ru at 3.93 Å (180°), all opposed. The moments within atomic spheres, whose radii are about 0.4 of each atom's shortest bond and so grow with it, are Ru2 ±1.15, O2 ±0.09 μB. r²SCAN's lowest order has no gap, so the orders were also searched in r²SCAN with a U, and its best with opposed spins was then relaxed in HSEsol, as were parallel spins. In HSEsol it lies 92 meV per magnetic atom below them, give or take 150 on these k-meshes, which is too little to rank them. The order that can't be ranked against this one has a net moment. Only one of the two has a gap, so they may differ in the state of their orbitals and not just in the coupling of their spins. So that difference isn't given as the energy between orders.", "r²SCAN had relaxed the crystal to 13.81 Å³ per atom.", "Band gap (HSEsol): 1.32 eV, indirect, from Γ to the zone-boundary point k = (0.5, 0, 0.5). The least direct gap is 1.49 eV, at a point near k = (0.14, 0.14, 0). On this structure r²SCAN's gap is 0.33 eV, and its least direct gap is 0.48 eV. Here k is in the reciprocal axes of the conventional cell."]}, "run_times": {"this_calculation": ["r²SCAN single point, 22 runs: from 10 s (15 atoms, 100 k-points, spin-polarised, light settings) to 69 s (15 atoms, 500 k-points, spin-polarised) on 4 vCPUs, summing to 10 min.", "r²SCAN single point, 13 runs (spin-polarised): from 7 s (15 atoms, 108 k-points, light settings) to 84 s (15 atoms, 486 k-points) on 16 vCPUs, summing to 4.8 min.", "r²SCAN relaxation, 2 runs (15 atoms, spin-polarised): 27 s (196 k-points, 6 steps) and 2.5 min (96 k-points, 15 steps) on 4 vCPUs (AMD EPYC 9R45).", "r²SCAN relaxation, 4 runs (spin-polarised): from 4 s (15 atoms, 486 k-points, 2 steps) to 5 s (30 atoms, 108 k-points, 6 steps) on one H100 GPU, summing to 20 s.", "r²SCAN relaxation, 2 runs (15 atoms, spin-polarised): 18 s (108 k-points, 6 steps) and 26 s (196 k-points, 5 steps) on 16 vCPUs (AMD EPYC).", "r²SCAN single point, 2 runs (spin-polarised): 21 s (15 atoms, 108 k-points) and 25 s (30 atoms, 50 k-points, light settings) on 4 vCPUs (AMD EPYC).", "r²SCAN single point (15 atoms, 500 k-points, spin-polarised): 19 s on 16 vCPUs (AMD EPYC).", "r²SCAN+U single point, 5 runs (15 atoms, spin-polarised): from 18 s (50 k-points) to 3.1 min (108 k-points, light settings) on 4 vCPUs (AMD EPYC), summing to 6.3 min.", "r²SCAN+U single point, 3 runs (30 atoms, spin-polarised, light settings): from 34 s (49 k-points) to 4.8 min (54 k-points) on 16 vCPUs (AMD EPYC), summing to 6.8 min.", "r²SCAN+U search for the lowest filling of the orbitals, 2 runs (15 atoms, 16 k-points, spin-polarised, light settings): 2.6 to 4.0 min each on 4 vCPUs (AMD EPYC).", "r²SCAN+U single point, 11 runs (15 atoms): from 8 s (108 k-points, light settings) to 2.1 min (108 k-points, spin-polarised, light settings) on 4 vCPUs (AMD EPYC), summing to 7.5 min.", "r²SCAN+U single point, 6 runs (spin-polarised): from 28 s (30 atoms, 49 k-points, light settings) to 3.0 min (15 atoms, 196 k-points) on 16 vCPUs, summing to 8.4 min.", "HSEsol single point, 8 runs (15 atoms, 108 k-points, spin-polarised): 5.5 to 64 min each on 16 vCPUs, summing to 2.7 h.", "PBEsol+U single point, 15 runs (15 atoms, spin-polarised): from 5 s (15 k-points) to 27 s (16 k-points) on 4 vCPUs, summing to 3.1 min.", "PBEsol+U search for the lowest filling of the orbitals, 4 runs (15 atoms, spin-polarised, light settings): from 50 s to 4.2 min (both of those: 15 k-points) on 4 vCPUs (AMD EPYC), summing to 10 min.", "PBEsol+U single point (15 atoms, 16 k-points, spin-polarised): 17 s on 4 vCPUs (AMD EPYC).", "HSEsol relaxation, 4 runs (15 atoms, 108 k-points, spin-polarised): from 11 min (7 steps) to 93 min (16 steps) on 16 vCPUs, summing to 2.4 h.", "HSEsol relaxation, unfinished (15 atoms, 108 k-points, spin-polarised): 5.0 h on 16 vCPUs (AMD EPYC).", "r²SCAN single point with band energies, 3 runs (15 atoms, 500 k-points, spin-polarised): from 15 s (bands at 33 k-points) to 19 s (bands at 91 k-points) on 16 vCPUs (AMD EPYC), summing to 51 s.", "HSEsol single point with band energies (15 atoms, 49 k-points, bands at 3 k-points, spin-polarised): 2.6 min on 16 vCPUs (AMD EPYC).", "Together these used 171 vCPU-hours and 20 s of an H100."]}}